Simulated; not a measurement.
{"formula": "Sr3Mn2ScO9", "space_group": "P-3m1", "property": "electric field gradients and quadrupole couplings", "method": {"name": "r²SCAN+U (U = 1.7 eV on Mn)", "program": "dft", "known_error": "In our tests on 74 crystals, none a known magnet or with a U, 83 quadrupole couplings lay typically 10% from the measured ones, but small ones can be far off, and in four salts with nearly degenerate d orbitals Fe's Mössbauer splittings were mostly 1.6 to 3 times too large."}, "notes": ["The gradients are for atoms at rest. Vzz is the tensor's principal value of largest size. A coupling is the size of eQVzz/h, for the isotope's tabulated quadrupole moment Q (Stone, IAEA, INDC(NDS)-0833, 2021). A site's number counts its element's sites in the structure's order.", "The gradients are those of the magnetic state, whose order, uneven filling of the orbitals or slight distortion can give a site a gradient or an asymmetry that the structure's symmetry forbids. Where it makes a site's atoms differ, the largest is given. An NQR line leaves out the hyperfine field of that order, which would split it.", "The remaining notes are on the crystal's structure and ground state.", "r²SCAN+U can choose the wrong magnetic order, or give one to a crystal that really has none."], "caution": "Some of these results are doubtful; see the notes after them.", "values": {"sites": {"Sr1": {"Vzz_1e21_V_per_m2": 0.31, "asymmetry": 0.0, "isotope": "87Sr", "quadrupole_coupling_size_MHz": 2.28, "highest_NQR_line_MHz": 0.38}, "Sr2": {"Vzz_1e21_V_per_m2": 0.1, "asymmetry": 0.0, "isotope": "87Sr", "quadrupole_coupling_size_MHz": 0.705, "highest_NQR_line_MHz": 0.118}, "Mn": {"Vzz_1e21_V_per_m2": -0.09, "asymmetry": 0.0, "isotope": "55Mn", "quadrupole_coupling_size_MHz": 0.702, "highest_NQR_line_MHz": 0.211}, "Sc": {"Vzz_1e21_V_per_m2": -0.39, "asymmetry": 0.0, "Vzz_axis": "along c", "isotope": "45Sc", "quadrupole_coupling_size_MHz": 2.07, "highest_NQR_line_MHz": 0.443}, "O1": {"Vzz_1e21_V_per_m2": 7.38, "asymmetry": 0.04, "isotope": "17O", "quadrupole_coupling_size_MHz": 4.57, "highest_NQR_line_MHz": 1.37}, "O2": {"Vzz_1e21_V_per_m2": 5.69, "asymmetry": 0.01, "isotope": "17O", "quadrupole_coupling_size_MHz": 3.52, "highest_NQR_line_MHz": 1.06}}}, "structure": {"cell": {"a": 5.504, "c": 6.763}, "sites": [["Sr", "1a", 0, 0, 0], ["Sr", "2d", "1/3", "2/3", 0.3268], ["Mn", "2d", "1/3", "2/3", 0.8339], ["Sc", "1b", 0, 0, 0.5], ["O", "3e", 0.5, 0, 0], ["O", "6i", 0.1743, 0.8257, 0.6782]], "relaxed_in": "r²SCAN+U (U = 1.7 eV on Mn)", "starting_structure": "a calculated one from the Alexandria database"}, "ground_state": {"method": "r²SCAN+U", "program": "dft", "energy_above_hull_meV_per_atom": 17, "magnetic_order": "ferromagnetic"}, "notes_on_the_results": {"notes": ["At Sr1, Sr2, Mn, O1 and O2, a coarser mesh of k-points may change the gradient by up to a quarter, or by 0.04 × 10²¹ V/m² where it is small.", "The remaining notes are on the crystal's structure and ground state.", "The Mn ions lie on a symmetry axis and, by a rough count from the net moment, may have their d level partly filled. Uniform strains that split it led to no clearly lower state, but no run started from a Jahn–Teller distortion that alternates from ion to ion. So r²SCAN+U could have missed a gap that needs such a distortion, or an order of the orbitals or charges.", "The electrons with a U may settle in several states, and this is the lowest that a search found in this cell.", "The ground state's Fermi level lies about 0.3 eV below a gap of about 1.5 eV, with 1 hole between them for every 15 atoms.", "The crystal comes out as a metal with its U, which suits insulators: a U favours moments, and an order of charges or orbitals that would open a gap can be missed."]}, "run_times": {"this_property": ["r²SCAN+U single point with electric field gradients, 2 runs (15 atoms, spin-polarised): 24 s (486 k-points) and 39 s (1,152 k-points) on 16 vCPUs (AMD EPYC)."]}}